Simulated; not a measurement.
{"formula": "La2CoRh4P3", "space_group": "P-4m2", "property": "plasma frequency and Fermi velocity", "method": {"name": "r²SCAN", "program": "The DFT code and BoltzTraP2 26.3.1", "known_error": "In our tests on 28 metals, its plasma frequencies missed the measured ones by 13% in the median and were mostly too high, most of all in the magnets Fe and FeSn, at 1.7 and 2.6 times the measured."}, "notes": ["BoltzTraP2 interpolated the bands from 312 irreducible k-points. The sums over the Fermi surface are at 300 K, without spin–orbit coupling. The plasma frequency is Drude's, unscreened. All electrons are taken to have one mean free path λ, which isn't calculated. Correlations that make electrons heavier are left out.", "These are the figures of the magnetic order that is given, and can change much with that order.", "The remaining notes are on the crystal's structure and ground state.", "r²SCAN puts the magnetic metals Cr, Fe and Co too low in energy beside many of their compounds, so one that has been made can seem unstable, most of all where that element is among its competing phases.", "r²SCAN can give a metal moments that are too large, or that the real one lacks, and can choose the wrong order."], "caution": "The crystal's structure or ground state is in some doubt; see the notes after the results.", "structure": {"cell": {"a": 4.136, "c": 9.896}, "sites": [["La", "2g", 0, 0.5, 0.2455], ["Co", "1a", 0, 0, 0], ["Rh", "1c", 0.5, 0.5, 0.5], ["Rh", "1d", 0, 0, 0.5], ["Rh", "2g", 0, 0.5, 0.8755], ["P", "1b", 0.5, 0.5, 0], ["P", "2g", 0, 0.5, 0.6348]], "relaxed_in": "r²SCAN", "starting_structure": "a calculated one from the Alexandria database"}, "values": {"plasma_frequency_eV": 2.57, "rms_fermi_velocity_1e5_m_per_s": 2.72, "resistivity_times_mean_free_path_1e-16_ohm_m2": 23.2, "lowest_plasma_frequency_eV": 1.46, "highest_plasma_frequency_eV": 2.97, "resistivity_times_mean_free_path_along_best_axis_1e-16_ohm_m2": 17.9, "resistivity_times_mean_free_path_along_worst_axis_1e-16_ohm_m2": 58.2, "spin_polarisation_of_current_percent": 32}, "ground_state": {"method": "r²SCAN", "program": "dft", "energy_above_hull_meV_per_atom": 73, "magnetic_order": "ferromagnetic", "kind_of_order_is_decided_in_this_method": false}, "notes_on_the_results": {"notes": ["The plasma frequency is 2.97 eV in the ab plane and 1.46 along c, with a root mean square of 2.57.", "The resistivity times λ is 17.9 × 10⁻¹⁶ Ω m² in the ab plane and 58.2 along c, with a harmonic mean of 23.2.", "The mean plasma frequency is 2.08 eV for the majority spin and 1.50 eV for the minority spin, which add in squares. In these sums the two spins have 0.23 and 0.35 states per eV and atom, with root-mean-square velocities of 3.51 and 2.04 × 10⁵ m/s. With one relaxation time, the current's spin polarisation is 32%, in favour of the majority spin.", "The remaining notes are on the crystal's structure and ground state.", "The magnetic order is undecided, since the lowest states are too close to rank with confidence."]}, "run_times": {"this_property": ["r²SCAN single point with band energies, 5 runs (10 atoms, 864 k-points, spin-polarised): from 22 s (bands at 126 k-points) to 88 s (bands at 320 k-points) on 16 vCPUs, summing to 4.0 min.", "BoltzTraP2, band interpolation and Boltzmann transport, 3 runs (10 atoms, 14 bands): from 3 s (56 irreducible k-points) to 4 s (312 irreducible k-points) on 4 vCPUs (Intel Xeon), summing to 10 s.", "Together these used 65 vCPU-minutes."]}}